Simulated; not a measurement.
{"formula": "SmFeO3", "space_group": "Pnma", "property": "the band gap in LAK, TASK, mTASK or HLE17, semilocal stand-ins for a hybrid", "method": {"name": "a meta-GGA made for gaps, starting from the crystal as relaxed in r²SCAN+U (U = 2.5 eV on Fe)", "program": "VASP 6.6.1", "settings": {"functional": "TASK"}, "run_in": "TASK", "in_general": "Each meta-GGA is self-consistent on the ground state's structure and magnetic order, without spin–orbit coupling. Against measured gaps, our mean signed errors for s–p semiconductors and for insulators over 4.5 eV were: TASK +0.1 and −0.5 eV, mTASK +0.4 and +0.5, LAK −0.2 and −2.4, HLE17 −0.3 and −1.7, and r²SCAN −0.6 and −2.5. All were low for oxides with empty d shells, and TASK averaged −0.7 in oxides and fluorides. VASP gives the levels, and our own scripts find the band edges. Any check in GPAW calls Libxc through a wrapper of our own for LAK and HLE17, and makes some of its PAW files afresh.", "caveats": ["Our PAW files hold the 4f electrons of Sm in the core, as those of a trivalent ion, so its 4f moments and levels are left out unless a method treats that shell by name."]}, "values": {"band_gap_in_TASK_in_eV": 2.44, "excess_of_the_least_direct_gap_over_the_band_gap_in_TASK_in_eV": 0}, "structure": {"cell": {"a": 5.626, "b": 7.716, "c": 5.384}, "sites": [["Sm", "4c", 0.061, 0.25, 0.5157], ["Fe", "4a", 0, 0, 0], ["O", "4c", 0.4697, 0.25, 0.4024], ["O", "8d", 0.2012, 0.5512, 0.3]], "relaxed_in": "r²SCAN+U (U = 2.5 eV on Fe)", "starting_structure": "a measured one from the Crystallography Open Database"}, "notes_on_the_results": {"notes": ["Band gap in TASK, by VASP, on the structure and in the magnetic order that r²SCAN+U gave: 2.44 eV, direct, at the zone-boundary point k = (0, 0.5, 0.5). Here k is in the reciprocal axes of the conventional cell.", "Band gap in r²SCAN+U itself, by our DFT code in the ground state: 2.67 eV, direct, at the zone-boundary point k = (0, 0.5, 0.5).", "Moments within atomic spheres in TASK: Fe 3.96 μB (r²SCAN+U has 3.93)."]}, "run_times": {"this_calculation": ["VASP, TASK ground state and band-edge search, including its r²SCAN start (20 atoms, 36 k-points, spin-polarised): 38 min on 16 vCPUs (AMD EPYC)."]}}